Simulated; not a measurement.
{"formula": "La8RuPd2C", "space_group": "P2/m", "property": "Mössbauer parameters", "of": {"nucleus": "99Ru"}, "method": {"name": "r²SCAN", "program": "dft", "known_error": "In our tests its isomer shifts missed 11 measured ones by 0.06 mm/s on average, of a range of 1.9."}, "notes": ["The parameters are for atoms at rest. Velocities are for the γ ray of 89.4 keV. The coupling is eQVzz, for the excited level's tabulated quadrupole moment Q of +231 mb (Stone, IAEA, INDC(NDS)-0833, 2021).", "The isomer shift is against Ru metal, from the density at the nucleus by a straight line that is fitted to the measured shifts of 11 sites. Four of those are complex ions, which we calculated in salts of our own choice. We haven't compared this nucleus's calculated couplings with measured ones."], "structure": {"cell": {"a": 6.789, "b": 8.294, "c": 6.823, "beta": 91.46}, "sites": [["La", "2m", 0.2616, 0, 0.3321], ["La", "2n", 0.2508, 0.5, 0.3008], ["La", "4o", 0.2083, 0.2654, 0.8416], ["Ru", "1a", 0, 0, 0], ["Pd", "2l", 0.5, 0.2582, 0.5], ["C", "1b", 0, 0.5, 0]], "relaxed_in": "r²SCAN", "starting_structure": "a calculated one from the Alexandria database"}, "values": {"sites": {"Ru": {"isomer_shift_mm_per_s": 0.42, "quadrupole_coupling_mm_per_s": 0.28, "Vzz_1e21_V_per_m2": 3.58, "asymmetry": 0.03, "Vzz_axis": "along b"}}}, "ground_state": {"method": "r²SCAN", "program": "dft", "energy_above_hull_meV_per_atom": 93, "magnetic_order": "none"}, "notes_on_the_results": {"notes": ["By Löwdin's projections, Ru's d orbitals hold 7.54 electrons, and dxy + dx²−y² − (dxz + dyz)/2 − dz² is +0.01, with z along the axis of Vzz. These counts move charge from anions to cations, so they compare only between sites with like neighbours, and to about 0.03 electron. A positive imbalance makes Vzz more positive, but uneven p orbitals, which aren't counted, often outweigh it."]}, "run_times": {"this_property": ["r²SCAN single point with electric field gradients, 2 runs (12 atoms): 11 s (240 k-points) and 88 s (490 k-points) on 16 vCPUs.", "r²SCAN single point (12 atoms, 240 k-points): 16 s on 16 vCPUs (AMD EPYC).", "Together these used 31 vCPU-minutes."]}}